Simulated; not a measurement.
{"formula": "Ag2GaAl3", "space_group": "P6_3/mmc", "property": "optical response and colour of a metal", "method": {"name": "r²SCAN", "program": "dft", "known_error": "In our tests on 21 metals, its reflectance near 633 nm missed the measured one by 4 percentage points in the median, but by 19 to 28 in copper, TiN and AuAl₂, and in an earlier test by 38 in VN."}, "notes": ["The spectrum is that of independent particles, without local fields or spin–orbit coupling. The free electrons' damping isn't calculated, but taken as 0.1 eV. The transitions between bands are smeared by 0.1 eV, and their lifetimes, which would smooth peaks and dips, are left out.", "A reflectance is a flat surface's at normal incidence, and the colour is that of its mirror reflection in daylight. They and ε are means over polarisations. The film is free-standing and has that mean ε, and the sunlight is AM1.5G. The sphere is far smaller than the wavelength, and a value for a range is a mean over photon energy. The dip is the lowest clear local minimum from 390 to 750 nm, and its place is only rough.", "r²SCAN puts the filled d bands of Ag too high, so any transitions from them begin too low, in a true metal by some tenths of an eV.", "The lowest plasmon is taken as the first energy at which ε₁ rises through zero with an ε₂ under 2, or under 5 if that zero is sharp. The strongest peak of energy loss can lie far higher. Over 8 eV ε₁ often grazes zero, so the plasmon can be many eV wide, and another zero could have counted. Its energy hasn't been tested against measurement."], "values": {"unscreened_plasma_energy_of_free_electrons_eV": 6.65, "least_unscreened_plasma_energy_over_polarisations_eV": 5.04, "polarisation_of_plasmon_and_onset": "across c", "lowest_plasmon_eV": 13.56, "interband_onset_eV": null, "reflectance_percent": {"450 nm": 79, "550 nm": 83, "633 nm": 84, "650 nm": 84}, "permittivity_at_633_nm": {"ε1": -36, "ε2": 32}, "dip_in_reflectance": {"wavelength_nm": 440, "reflectance_percent": 78}, "interband_ε2": {"0.5 eV": 135, "0.75 eV": 108, "1 eV": 97, "1.25 eV": 64, "1.5 eV": 52, "2 eV": 29, "3 eV": 13, "5 eV": 2.5}, "plasmonic_quality_−ε1/ε2_at_633_nm": 1.1, "colour_CIELAB": {"L*": 93, "a*": -1, "b*": 2, "C*": 2}, "sunlight_absorbed_by_an_opaque_piece_percent": 18, "daylight_through_a_10_nm_film_percent": 11, "width_of_hyperbolic_range_eV": 0.0, "absorption_of_a_small_sphere_in_water_um2_per_um3": {"400 to 700 nm": 5.7, "700 to 1350 nm": 1.5}, "mean_interband_ε2_from_800_to_2500_nm": 89}, "structure": {"cell": {"a": 2.96, "c": 26.093}, "sites": [["Ag", "4f", "1/3", "2/3", 0.0838], ["Ga", "2b", 0, 0, 0.25], ["Al", "2a", 0, 0, 0], ["Al", "4f", "1/3", "2/3", 0.6671]], "relaxed_in": "r²SCAN", "starting_structure": "a calculated one from the Alexandria database"}, "ground_state": {"method": "r²SCAN", "program": "dft", "energy_above_hull_meV_per_atom": 47, "magnetic_order": "none"}, "notes_on_the_results": {"notes": ["The free electrons' plasma energy is 6.65 eV (7.3 across c and 5.0 along c). The plasmon is given for light polarised across c, where the crystal conducts best. With the transitions between bands, the lowest plasmon lies at 13.56 eV, where that polarisation's ε₁ rises through zero and ε₂, with the free electrons' part, is 0.78.", "For light polarised across c, the ε₂ of the transitions between bands is already over 1 at 0.3 eV, the lowest energy that is looked at, so no onset is given. A clear window, in which it stays under 1 just above the plasmon, is looked for only where the plasmon lies under 5 eV.", "At 633 nm, by axis, ε is −41 + 20i across c and −27 + 55i along c. Depending on the polarisation, it reflects 88% across c and 77% along c, a contrast of 11 points.", "The absorption of a small sphere of it in water has no strong, clear peak between 0.5 and 5 eV, but rises to 104 μm² per μm³ by 5 eV. The sphere's plasmon needs ε₁ near −3.5 and a small ε₂.", "From 1.21 eV to 1.60 eV, ε₁ is negative for one polarisation and positive for another, and that is the widest of several such stretches. But to count as hyperbolic it has to be larger in size than ε₂ in both, and no such range is 0.05 eV wide. Within that stretch it comes nearest at 1.40 eV, where ε is −70 + 54i across c and 23 + 57i along c."]}, "run_times": {"this_property": ["r²SCAN single point with independent-particle optics (12 atoms, 450 k-points, 124 bands, k·p interpolation between the k-points): 1.9 min on 4 vCPUs (AMD EPYC)."]}}